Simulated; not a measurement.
{"formula": "Ba6AuSe2I3", "space_group": "C2/m", "property": "electric field gradients and quadrupole couplings", "method": {"name": "r²SCAN+rVV10", "program": "dft", "known_error": "These runs use the DFT code's usual PAW data, as the ground state did."}, "notes": ["The gradients are for atoms at rest. Vzz is the tensor's principal value of largest size. A coupling is the size of eQVzz/h, for the isotope's tabulated quadrupole moment Q (Stone, IAEA, INDC(NDS)-0833, 2021). A site's number counts its element's sites in the structure's order.", "Spin–orbit coupling is left out, which can move the gradients at and beside Au and I. In our tests it moved some heavy elements' by next to nothing, and Bi's in Bi₂Se₃ by over half.", "At Ba1, Ba2, Se, I1 and I2, a coarser mesh of k-points may change the gradient by up to a quarter, or by 0.04 × 10²¹ V/m² where it is small.", "The gradients are those of the magnetic state, whose order, uneven filling of the orbitals or slight distortion can give a site a gradient or an asymmetry that the structure's symmetry forbids. Where it makes a site's atoms differ, the largest is given. An NQR line leaves out the hyperfine field of that order, which would split it.", "The remaining notes are on the crystal's structure and ground state.", "r²SCAN+rVV10 can give a metal moments that are too large, or that the real one lacks, and can choose the wrong order."], "caution": "Some of these results are doubtful; see the notes after them.", "structure": {"cell": {"a": 8.275, "b": 14.325, "c": 8.555, "beta": 108.8}, "sites": [["Ba", "4i", 0.258, 0, 0.7845], ["Ba", "8j", 0.2362, 0.165, 0.2136], ["Au", "2a", 0, 0, 0], ["Se", "4g", 0, 0.3338, 0], ["I", "2d", 0, 0.5, 0.5], ["I", "4h", 0, 0.1699, 0.5]], "relaxed_in": "r²SCAN+rVV10", "starting_structure": "a calculated one from the Alexandria database"}, "values": {"sites": {"Ba1": {"Vzz_1e21_V_per_m2": -2.05, "asymmetry": 0.58, "isotope": "137Ba", "quadrupole_coupling_size_MHz": 11.7, "highest_NQR_line_MHz": 6.16}, "Ba2": {"Vzz_1e21_V_per_m2": -2.03, "asymmetry": 0.62, "isotope": "137Ba", "quadrupole_coupling_size_MHz": 11.6, "highest_NQR_line_MHz": 6.14}, "Au": {"Vzz_1e21_V_per_m2": -0.74, "asymmetry": 0.36, "Vzz_axis": "at 72° to its shortest bond (to Ba)", "isotope": "197Au", "quadrupole_coupling_size_MHz": 9.77, "highest_NQR_line_MHz": 4.99}, "Se": {"Vzz_1e21_V_per_m2": 2.05, "asymmetry": 0.03}, "I1": {"Vzz_1e21_V_per_m2": -2.26, "asymmetry": 0.76, "isotope": "127I", "quadrupole_coupling_size_MHz": 37.7, "highest_NQR_line_MHz": 10.4}, "I2": {"Vzz_1e21_V_per_m2": 1.21, "asymmetry": 0.56, "isotope": "127I", "quadrupole_coupling_size_MHz": 20.1, "highest_NQR_line_MHz": 5.72}}}, "ground_state": {"method": "r²SCAN+rVV10", "program": "dft", "energy_above_hull_meV_per_atom": 16, "magnetic_order": "antiferromagnetic"}, "notes_on_the_results": {"notes": ["At Au, a coarser mesh of k-points changes the gradient by 11%.", "By Löwdin's projections in the DFT code, Au's d orbitals hold 9.64 electrons, and dxy + dx²−y² − (dxz + dyz)/2 − dz² is −0.01, with z along the axis of Vzz. These counts move charge from anions to cations, so they compare only between sites with like neighbours, and to about 0.03 electron. A positive imbalance makes Vzz more positive, but uneven p orbitals, which aren't counted, often outweigh it.", "The gradient at Au is less sure than the known error says. Those of linear gold(I) were 11 to 38% too small, and those of square-planar gold(III) up to 1.9 mm/s off, most of all where the measured one is near zero."]}, "run_times": {"this_property": ["r²SCAN+rVV10 single point with electric field gradients (24 atoms, 216 k-points, spin-polarised): 8.5 min on 16 vCPUs (Intel Xeon).", "r²SCAN+rVV10 single point with electric field gradients on a coarser k-mesh as a check (24 atoms, 108 k-points, spin-polarised): 4.6 min on 16 vCPUs (Intel Xeon).", "r²SCAN+rVV10 single point (24 atoms, 108 k-points, spin-polarised): 6.2 min on 16 vCPUs (Intel Xeon).", "Together these used 5.2 vCPU-hours."]}}